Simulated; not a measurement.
{"formula": "Pb3Bi2S6", "space_group": "Cmcm", "property": "the elastic constants, and the bulk, shear and Young's moduli", "method": {"name": "small strains, starting from the crystal as relaxed in revPBE", "program": "our DFT code", "run_in": "revPBE", "as_run": ["Our DFT code strained the relaxed crystal, in revPBE."], "in_general": "The cell is strained slightly along each independent direction, its atoms are relaxed, and the elastic constants are read from the stresses, in the ground state's own method and magnetic order. The moduli are Hill's means for a dense polycrystal at 0 K. They say how a perfect crystal gives at first, and nothing of when it yields or breaks. Our DFT code, VASP or ABINIT gives the forces and stresses, and our own scripts fit the constants to them. Outside our DFT code they also relax the atoms, and they correct VASP's stress for its cutoff.", "caveats": ["The real crystal has Pb and Bi mixed almost equally on two sites. This is an ordered model of it, with Bi on the one that it seems to prefer."]}, "notes": ["Our DFT code strained the relaxed crystal, in revPBE."], "caution": "Some of these results are doubtful; see the notes after them.", "structure": {"cell": {"a": 4.171, "b": 13.835, "c": 21.111}, "sites": [["Pb", "4c", 0, 0.1938, 0.25], ["Bi", "8f", 0, 0.0853, 0.6315], ["Pb", "8f", 0, 0.3594, 0.549], ["S", "4a", 0, 0, 0], ["S", "4c", 0, 0.8323, 0.25], ["S", "8f", 0, 0.2717, 0.1053], ["S", "8f", 0, 0.4577, 0.6627]], "relaxed_in": "revPBE", "starting_structure": "a guess, made by exchanging Pb and Bi on two sites of an entry of the Crystallography Open Database"}, "values": {"bulk_modulus_in_GPa": null, "shear_modulus_in_GPa": null, "Young's_modulus_in_GPa": null}, "notes_on_the_results": {"notes": ["Stiffness: a strain of about 1% moves atoms by up to 0.30 Å, too far for the stresses to be taken as linear in it, so there are no reliable elastic constants. The crystal is very soft along that motion, or unstable. Atoms of the site S3 move furthest, one of them roughly along [01−1], under the strain ε₁ = −1%, ε₄ = −1.5% (x along a and y in the plane of a and b).", "A linear fit to the stresses all the same gives, in GPa, C₁₁ = 71.1, C₁₂ = 17.5, C₁₃ = 14.4, C₂₂ = 44.1, C₂₃ = 14.6, C₃₃ = 63.1, C₄₄ = −17.9, C₅₅ = 13.7, C₆₆ = 19.6 (atoms relaxed under strains of about 1%, x along a and y in the plane of a and b). By those the crystal would be mechanically unstable. These numbers may be far off, and don't count as results."]}, "run_times": {"this_calculation": ["Our DFT code, revPBE relaxation in a fixed cell for the elastic constants, 6 runs (22 atoms, 80 k-points): from 37 s to 3.0 min (both of those: 7 steps) on 16 vCPUs, summing to 8.2 min."]}}